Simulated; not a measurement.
{"formula": "K2NaRhH6", "space_group": "P-3m1", "property": "effective masses", "method": {"name": "r²SCAN without spin–orbit coupling or phonons, as the bare bands' conductivity masses, averaged over each edge's carriers at 300 K", "program": "The DFT code and BoltzTraP2 26.3.1"}, "notes": ["A carrier's mass is the harmonic mean over directions.", "The distance to the next band is the least at one k-point, among the states within 0.1 eV of the edge.", "Spin–orbit coupling splits a degenerate valence top, and can make the holes' density-of-states mass lighter.", "Values are capped at 50 mₑ. A heavier mass is only rough, and the interpolation's noise can make it far too light.", "The remaining notes are on the crystal's structure and ground state.", "The gap in r²SCAN is typically 20 to 30% too narrow, by our tests."], "caution": "Some of these results are doubtful; see the notes after them.", "values": {"electron_mass_mₑ": 0.81, "electron_masses_by_direction_mₑ": {"in the ab plane": 0.81, "along c": 0.8}, "electron_density_of_states_mass_mₑ": 1.8, "effective_density_of_conduction_states_at_300_K_per_cm3": 5.8e+19, "conduction_bottom_at": "L", "distance_to_the_next_conduction_band_eV": 0.75, "hole_mass_mₑ": "over 50", "hole_masses_by_direction_mₑ": {"in the ab plane": "over 50", "along c": "over 50"}, "hole_density_of_states_mass_mₑ": "over 50", "valence_top_at": "Γ", "distance_to_the_next_valence_band_eV": 0.0}, "structure": {"cell": {"a": 5.821, "c": 5.624}, "sites": [["K", "2d", "1/3", "2/3", 0.345], ["Na", "1a", 0, 0, 0], ["Rh", "1b", 0, 0, 0.5], ["H", "6i", 0.1357, 0.8643, 0.6709]], "relaxed_in": "r²SCAN", "starting_structure": "a calculated one from the Alexandria database"}, "ground_state": {"method": "r²SCAN", "program": "dft", "energy_above_hull_meV_per_atom": 1, "magnetic_order": "none"}, "notes_on_the_results": {"notes": ["Holes, whose edge lies at Γ: 52 mₑ in the ab plane and 560 along c, with a harmonic mean of 75. Their density-of-states mass, with all bands and valleys, is 55 mₑ. Two bands meet at the edge, to within 5 meV.", "With spin–orbit coupling the valence top is at A, so the holes' masses may differ from these."], "on_the_method": {"known_error": "We have no test on bands as narrow as its holes', whose masses depend strongly on the functional, and whose real carriers often hop as small polarons."}}, "run_times": {"this_property": ["r²SCAN single point with band energies, 3 runs (10 atoms, 4×4×4 k-mesh): from 7 s (bands at 116 k-points) to 10 s (bands at 127 k-points) on 4 vCPUs (Intel Xeon), summing to 27 s.", "r²SCAN single point with band energies, 2 runs (10 atoms, 4×4×4 k-mesh, bands at 320 k-points): 8 to 10 s each on 16 vCPUs (Intel Xeon).", "BoltzTraP2, band interpolation and Boltzmann transport (10 atoms, 5 bands, 254 irreducible k-points): 6 s on 4 vCPUs (AMD EPYC).", "Together these used 7.0 vCPU-minutes."]}}